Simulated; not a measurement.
{"formula": "LaFe2AsN", "space_group": "Cmcm", "property": "relaxed structure and formation energy", "method": {"name": "r²SCAN", "program": "dft", "known_error": "On magnetic metals in our tests, it missed measured formation enthalpies by 0.08 eV per atom and volumes by 2% on average. Its competing phases and elements may have used any of our builds. Put on one zero, their energies agreed within 0.13 meV per atom in nine of ten, but about one magnetic run in fifty ended in another state."}, "notes": ["A learned potential took the relaxation's first steps, and DFT finished it. No distortion of lower symmetry was looked for, except any that an order of spins or orbitals brings, so the crystal may be unstable against one.", "The hull is built from a list of measured and predicted phases of these elements, in the same method. Most of those were relaxed by a learned potential and then loosely by DFT, which in a few left the potential's cell as it was.", "In our tests the cohesive energies of 22 transition metals missed by 0.4 eV per atom on average, and a compound carries its elements' errors in proportion.", "The states at the Fermi level are averaged over about 0.1 eV.", "Our list of phases has no other structure of this formula, so none was compared.", "r²SCAN can give a metal moments that are too large, or that the real one lacks, and can choose the wrong order."], "structure": {"cell": {"a": 3.733, "b": 11.124, "c": 7.448}, "sites": [["La", "4c", 0, 0.4615, 0.25], ["Fe", "8f", 0, 0.1702, 0.0452], ["As", "4c", 0, 0.7333, 0.25], ["N", "4a", 0, 0, 0]], "relaxed_in": "r²SCAN", "before_relaxation": {"source": "a calculated one from the Materials Project", "space_group": "Cmcm", "cell": {"a": 3.789, "b": 11.096, "c": 7.113}, "sites": [["La", "4c", 0, 0.4596, 0.25], ["Fe", "8f", 0, 0.1688, 0.0555], ["As", "4c", 0, 0.7326, 0.25], ["N", "4a", 0, 0, 0]]}}, "values": {"formation_energy_eV_per_atom": -0.8, "energy_above_hull_meV_per_atom": 3, "cohesive_energy_eV_per_atom": 4.98, "band_gap_eV": 0.0, "states_at_fermi_level_per_eV_per_atom": 0.31, "unenhanced_sommerfeld_coefficient_mJ_per_K2_per_mol_of_atoms": 0.73, "density_g_per_cm3": 7.29, "volume_Å3_per_atom": 15.46, "magnetic_order": "antiferromagnetic", "kind_of_order_is_decided_in_this_method": true, "net_moment_μB_per_formula_unit": 0.0, "dimensions_of_bonding": 3, "is_polar": false, "nearest_neighbours_Å": {"Fe–N": 1.92, "Fe–As": 2.45, "La–N": 2.67}, "neighbours": {"La": "4 N at 2.67 Å, 3 As (1 at 3.02 and 2 at 3.15 Å), 10 Fe (4 at 3.23, 4 at 3.35 and 2 at 3.58 Å) and 4 La (2 at 3.73 and 2 at 3.82 Å)", "Fe": "1 N at 1.92 Å, 3 As (1 at 2.45 and 2 at 2.51 Å), 2 Fe at 2.66 Å and 4 La (2 at 3.23 and 2 at 3.35 Å) [FeNAs₃ tetrahedron, angles 96 to 115°; 1 more Fe at 3.05 Å]", "As": "6 Fe (2 at 2.45 and 4 at 2.51 Å) and 3 La (1 at 3.02 and 2 at 3.15 Å)", "N": "2 Fe at 1.92 Å (180° apart) and 4 La at 2.67 Å"}, "lowest_mixture_of_other_formulas": [{"formula": "LaFeN2", "space_group": "P3_121", "share_of_atoms": 0.331, "formation_energy_eV_per_atom": -1.015, "structure_is_from": "Alexandria"}, {"formula": "Fe8N", "space_group": "I4/mmm", "share_of_atoms": 0.31, "formation_energy_eV_per_atom": -0.06, "structure_is_from": "the Materials Project"}, {"formula": "LaAs", "space_group": "Fm-3m", "share_of_atoms": 0.234, "formation_energy_eV_per_atom": -1.838, "structure_is_from": "the Materials Project"}, {"formula": "FeAs2", "space_group": "Pnnm", "share_of_atoms": 0.124, "formation_energy_eV_per_atom": -0.134, "structure_is_from": "the Materials Project"}], "energy_above_that_mixture_meV_per_atom": 3}, "notes_on_the_results": {"notes": ["Through its 3 As and 4 N, La shares faces with 2 La, edges with 2 La and 10 Fe, and corners with 8 La and 6 Fe. Through its 3 As and 1 N, Fe shares edges with 5 La and 3 Fe, and corners with 3 La and 10 Fe (Fe–As/N–Fe 96 to 180°).", "The formation energy is relative to double hcp La, ferromagnetic bcc Fe, black As (not its usual form) and N₂ molecules.", "The relaxed crystal is itself among the listed phases, one from the Materials Project, and the Materials Project or the COD lists a sample in its space group."]}, "run_times": {"relaxation_and_ground_state": ["r²SCAN single point, 5 runs (10 atoms): from 14 s (72 k-points, spin-polarised) to 38 s (288 k-points, spin-polarised, light settings) on 4 vCPUs (AMD EPYC), summing to 2.1 min.", "r²SCAN single point, 12 runs (spin-polarised): from 9 s (20 atoms, 144 k-points, light settings) to 24 s (20 atoms, 300 k-points) on 16 vCPUs (AMD EPYC), summing to 3.0 min.", "r²SCAN relaxation, 4 runs (spin-polarised): from 11 s (10 atoms, 240 k-points, 3 steps) to 43 s (20 atoms, 120 k-points, 7 steps) on 16 vCPUs (AMD EPYC), summing to 1.7 min.", "r²SCAN single point with band energies (20 atoms, 300 k-points, bands at 162 k-points, spin-polarised): 58 s on 16 vCPUs (AMD EPYC).", "Together these used 1.7 vCPU-hours."]}}